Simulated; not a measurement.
{"formula": "SbI3Br2Cl6", "space_group": "P-1", "property": "Bader charges", "method": {"name": "r²SCAN+rVV10, with Bader's analysis of the density", "program": "our DFT code", "known_error": "In our tests on over 100 crystals, our DFT code's and VASP's mean charges of an element differed by 0.01 e in the median, and by about 0.3 e at most, in perchlorates, where our DFT code's match a calculation with all the electrons."}, "notes": ["Sites are numbered by element in the order of the structure's list, and are given only where an element's atoms differ by 0.05 e or more.", "A Bader charge is not an oxidation state: in a salt it's usually smaller, and in an alloy it also counts how the atoms share the space.", "Our own script averages the atoms' charges, and gives any maximum of the density on a bond between two like atoms of a non-metal or metalloid to those atoms.", "The values leave out spin–orbit coupling."], "caution": "The crystal's structure or ground state is in some doubt; see the notes after the results.", "structure": {"cell": {"a": 7.147, "b": 7.251, "c": 7.714, "alpha": 88.02, "beta": 96.68, "gamma": 98.41}, "sites": [["Sb", "1a", 0, 0, 0], ["I", "1g", 0, 0.5, 0.5], ["I", "2i", 0.3346, 0.7312, 0.6709], ["Br", "2i", 0.489, 0.2491, 0.5933], ["Cl", "2i", 0.098, 0.0237, 0.3017], ["Cl", "2i", 0.1539, 0.7212, 0.994], ["Cl", "2i", 0.2881, 0.1945, 0.9431]], "relaxed_in": "r²SCAN+rVV10", "starting_structure": "a calculated one from the Materials Project"}, "values": {"mean_charges_e": {"Sb": 2.34, "I": 0.35, "Br": -0.19, "Cl": -0.51}, "charges_of_unlike_sites_e": {"I1": 0.12, "I2": 0.47}, "mean_basin_volumes_Å3": {"Sb": 12.3, "I": 38.4, "Br": 34.5, "Cl": 31.0}}, "ground_state": {"method": "r²SCAN+rVV10", "program": "our DFT code", "energy_above_hull_meV_per_atom": 0, "magnetic_order": "none"}, "notes_on_the_results": {"notes": ["The basins leave out 3% of the cell, where the density is under 0.001 electrons per bohr³.", "The remaining notes are on the crystal's structure and ground state.", "In our tests on crystals of molecules, so narrow a gap in r²SCAN+rVV10 was typically 25 to 40% narrower than HSE06's, which may itself be too narrow."]}, "run_times": {"this_property": ["Our DFT code, r²SCAN+rVV10 single point with Bader charges (12 atoms, 120 k-points): 14 s on 16 vCPUs (AMD EPYC)."]}}